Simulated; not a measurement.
{"formula": "Ca2YbAsCl3", "space_group": "P4/mmm", "property": "relaxed structure and formation energy", "method": {"name": "r²SCAN+rVV10", "program": "our DFT code", "known_error": "On compounds with a large volume per atom in our tests, it missed measured formation enthalpies by 0.06 eV per atom and volumes by 1.7% on average. Its competing phases and elements may have used any of our builds. Put on one zero, their energies agreed within 0.13 meV per atom in nine of ten, but about one magnetic run in fifty ended in another state."}, "notes": ["A learned potential took the relaxation's first steps, and DFT finished it. No distortion of lower symmetry was looked for, except any that an order of spins or orbitals brings, so the crystal may be unstable against one.", "The hull is built from a list of measured and predicted phases of these elements, in the same method. Most of those were relaxed by a learned potential and then loosely by DFT, which in a few left the potential's cell as it was.", "A label such as Cl1 counts that element's sites, in the structure's order.", "The formation energy is relative to fcc Ca, fcc Yb, grey As and Cl₂ molecules.", "Our list of phases has no other structure of this formula, so none was compared.", "r²SCAN binds trivalent Yb too weakly, by about 0.6 eV for each Yb atom beyond its usual error, and divalent YbCl₂ by 0.4, in our tests against measurement.", "With spin–orbit coupling a gap in r²SCAN+rVV10 is usually too narrow, so it needn't be nearer the real one than the gap without."], "caution": "Some of these results are doubtful; see the notes after them.", "values": {"formation_energy_eV_per_atom": -2.324, "energy_above_hull_meV_per_atom": 8, "cohesive_energy_eV_per_atom": 4.28, "band_gap_eV": 0.19, "gap_is_direct": true, "least_direct_gap_eV": 0.19, "density_g_per_cm3": 3.92, "volume_Å3_per_atom": 26.32, "magnetic_order": "none", "formation_energy_with_spin_orbit_eV_per_atom": -2.311, "band_gap_with_spin_orbit_eV": 0.0, "states_at_fermi_level_with_spin_orbit_per_eV_per_atom": null, "dimensions_of_bonding": 3, "is_polar": false, "nearest_neighbours_Å": {"Ca–Cl": 2.84, "Yb–As": 2.84}, "neighbours": {"Ca": "4 Cl (2 at 2.84 and 2 at 2.85 Å) and 2 As at 2.85 Å [CaCl₄As₂ octahedron]", "Yb": "2 As at 2.84 Å and 4 Cl at 2.85 Å [YbAs₂Cl₄ octahedron]", "As": "2 Yb at 2.84 Å and 4 Ca at 2.85 Å", "Cl1": "4 Ca at 2.85 Å", "Cl2": "2 Ca at 2.84 Å and 2 Yb at 2.85 Å"}, "lowest_mixture_of_other_formulas": [{"formula": "CaCl2", "space_group": "Pbca", "share_of_atoms": 0.429, "formation_energy_eV_per_atom": -2.808, "structure_is_by_analogy": true}, {"formula": "Ca3AsCl3", "space_group": "Pm-3m", "share_of_atoms": 0.333, "formation_energy_eV_per_atom": -2.357, "structure_is_from": "the Materials Project"}, {"formula": "Yb4As3", "space_group": "I-43d", "share_of_atoms": 0.222, "formation_energy_eV_per_atom": -1.538, "structure_is_from": "the Materials Project"}, {"formula": "Yb", "space_group": "Im-3m", "share_of_atoms": 0.016, "formation_energy_eV_per_atom": -0.03, "lies_below_the_elements_reference": true, "structure_is_from": "the Materials Project"}], "energy_above_that_mixture_meV_per_atom": 8}, "structure": {"cell": {"a": 5.691, "c": 5.688}, "sites": [["Ca", "2e", 0, 0.5, 0.5], ["Yb", "1a", 0, 0, 0], ["As", "1b", 0, 0, 0.5], ["Cl", "1d", 0.5, 0.5, 0.5], ["Cl", "2f", 0, 0.5, 0]], "relaxed_in": "r²SCAN+rVV10", "before_relaxation": {"source": "a calculated one from the Open Quantum Materials Database", "space_group": "P4/mmm", "cell": {"a": 5.728, "c": 5.765}, "sites": [["Ca", "2e", 0, 0.5, 0.5], ["Yb", "1a", 0, 0, 0], ["As", "1b", 0, 0, 0.5], ["Cl", "1d", 0.5, 0.5, 0.5], ["Cl", "2f", 0, 0.5, 0]]}}, "notes_on_the_results": {"notes": ["The values with spin–orbit coupling rest on a further run, with no atom moved. All the others leave it out. In our tests on six compounds, our DFT code and VASP differed by 0.01 eV per atom on average in the coupling's effect on the formation energy. The states vary steeply with energy near the Fermi level, so their average can be far from the density at that level itself.", "With a gap as narrow as this crystal's, r²SCAN+rVV10 can put the wrong valley lowest, as it does in Ge.", "Through its 2 As and 4 Cl, Ca shares edges with 4 Ca and 4 Yb, and corners with 6 Ca (Ca–Cl/As–Ca 180°). Through its 2 As and 4 Cl, Yb shares edges with 8 Ca, and corners with 6 Yb (Yb–As/Cl–Yb 180°).", "The CaCl₂ in the mixture lies 10 meV per atom below a measured form, which is in space group Pnnm (COD 1011280).", "No moments survive from a start with parallel spins.", "The band gap is direct, at Γ. r²SCAN puts ytterbium's filled 4f states too high, so the real gap may be much wider than r²SCAN's.", "With spin–orbit coupling any gap is at most 0.01 eV."]}, "run_times": {"relaxation_and_ground_state": ["The learned potential PET-MAD, first guess at the structure, which DFT may not use (7 atoms): 9 s on 4 vCPUs (AMD EPYC).", "Our DFT code, r²SCAN+rVV10 single point, 6 runs (7 atoms): from 4 s (54 k-points, light settings) to 8 s (54 k-points) on 4 vCPUs (AMD EPYC), summing to 40 s.", "Our DFT code, r²SCAN+rVV10 relaxation (7 atoms, 5×5×5 k-mesh, 5 steps): 12 s on 4 vCPUs (AMD EPYC).", "Our DFT code, r²SCAN+rVV10 single point with band energies, 2 runs (7 atoms, 128 k-points): 5 s (bands at 3 k-points) and 10 s (bands at 88 k-points) on 4 vCPUs (AMD EPYC).", "Our DFT code, r²SCAN+rVV10+SOC single point with band energies (7 atoms, 54 k-points, bands at 8 k-points): 14 s on 4 vCPUs (AMD EPYC).", "Our DFT code, r²SCAN+rVV10+SOC single point with density of states (7 atoms, 5×5×5 k-mesh, 10×10×10 k-mesh for the density of states): 83 s on 16 vCPUs (Intel Xeon).", "Together these used 28 vCPU-minutes."]}}